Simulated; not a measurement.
{"series": "on Si(100)-(2×1), with one H on each dimer atom: NiL₂ binds at Si–H and loses L as HL", "what_changes": "the ligand L", "about": "These values are gathered from the members' own records, and the series may have further members that aren't given here. A pair of members is compared in the methods that have both. The methods disagree on it if two put it in opposite orders, each by more than any stated margin, and it's otherwise too close to tell if one is within that margin. Signs are counted likewise. A percentage is null where the mean size is within the margin. Agreement between methods doesn't show that they're right.", "quantities": [{"quantity": "the barrier from the lowest earlier minimum on the surface to the saddle, in eV", "methods_and_checks": [{"for": ["Cp", "acac"], "about": "Plane-wave PAW DFT on slabs in the DFT code, with no zero-point terms. A learned potential proposed the structures, r²SCAN+rVV10 converged them, and any other method is a single point on those. This sort of step hasn't been checked against measurements. Where 17 of our saddles' energies from the gas were set against experiments, mostly for small molecules on silicon and metals, r²SCAN+rVV10 was off by 0.38 eV on average (70% of their mean size), and too low in 16. On the same structures the error was 0.30 eV (55%) in rev-vdW-DF2, 0.28 eV (51%) in RPBE. RPBE has no dispersion term, so can put a state that dispersion binds, as it does a large adsorbed molecule, far too high. The methods' agreement is therefore also counted without it. A value “on a cluster” is a hybrid's on the slab, corrected to the named method on a cluster that is cut from it, and so isn't independent of that hybrid's."}, {"for": ["iPr-amd"], "about": "Plane-wave PAW DFT on slabs in the DFT code, with no zero-point terms. A learned potential proposed the structures, r²SCAN+rVV10 converged them, and any other method is a single point on those. This sort of step hasn't been checked against measurements. Where 17 of our saddles' energies from the gas were set against experiments, mostly for small molecules on silicon and metals, r²SCAN+rVV10 was off by 0.38 eV on average (70% of their mean size), and too low in 16. On the same structures the error was 0.30 eV (55%) in rev-vdW-DF2, 0.28 eV (51%) in RPBE. RPBE has no dispersion term, so can put a state that dispersion binds, as it does a large adsorbed molecule, far too high. The methods' agreement is therefore also counted without it."}], "members": [{"member": "Cp", "note": "Its own record lists a doubt.", "r²SCAN+rVV10": 0.78, "HSE06-D3(BJ)": 1.2, "rev-vdW-DF2": 0.72, "RPBE": 1.02}, {"member": "acac", "note": "Its own record lists a doubt.", "r²SCAN+rVV10": 1.14, "HSE06-D3(BJ)": 1.42, "rev-vdW-DF2": 1.04, "RPBE": 1.43}, {"member": "iPr-amd", "note": "Its own record lists a doubt.", "r²SCAN+rVV10": 0.77, "HSE06-D3(BJ)": 0.74, "rev-vdW-DF2": 1.3, "RPBE": 1.93}], "agreement": {"margin": 0.03, "all methods but RPBE": {"on_each_member's_sign": {"agree": 3, "disagree": 0}, "on_each_pair's_order": {"agree": 1, "disagree": 2}}, "all methods": {"on_each_member's_sign": {"agree": 3, "disagree": 0}, "on_each_pair's_order": {"agree": 1, "disagree": 2}}, "HSE06-D3(BJ) against r²SCAN+rVV10": {"on_each_member's_sign": {"agree": 3, "disagree": 0}, "on_each_pair's_order": {"agree": 2, "disagree": 0, "too_close_to_tell": 1}, "mean_difference": 0.223, "mean_absolute_difference_as_percent_of_the_mean_size": 27.1, "mean_absolute_difference_in_changes_between_members_as_percent_of_their_mean_size": 121.6}, "rev-vdW-DF2 against r²SCAN+rVV10": {"on_each_member's_sign": {"agree": 3, "disagree": 0}, "on_each_pair's_order": {"agree": 1, "disagree": 1, "too_close_to_tell": 1}, "mean_difference": 0.123, "mean_absolute_difference_as_percent_of_the_mean_size": 25.7, "mean_absolute_difference_in_changes_between_members_as_percent_of_their_mean_size": 170.3}, "RPBE against r²SCAN+rVV10": {"on_each_member's_sign": {"agree": 3, "disagree": 0}, "on_each_pair's_order": {"agree": 1, "disagree": 1, "too_close_to_tell": 1}, "mean_difference": 0.563, "mean_absolute_difference_as_percent_of_the_mean_size": 62.8, "mean_absolute_difference_in_changes_between_members_as_percent_of_their_mean_size": 248.6}}}, {"quantity": "the largest rise on the whole way from the reactants to the products, any desorption included, in eV", "methods_and_checks": [{"for": ["Cp", "acac"], "about": "Plane-wave PAW DFT on slabs in the DFT code, with no zero-point terms. A learned potential proposed the structures, r²SCAN+rVV10 converged them, and any other method is a single point on those. This sort of step hasn't been checked against measurements. Where 17 of our saddles' energies from the gas were set against experiments, mostly for small molecules on silicon and metals, r²SCAN+rVV10 was off by 0.38 eV on average (70% of their mean size), and too low in 16. On the same structures the error was 0.30 eV (55%) in rev-vdW-DF2, 0.28 eV (51%) in RPBE. RPBE has no dispersion term, so can put a state that dispersion binds, as it does a large adsorbed molecule, far too high. The methods' agreement is therefore also counted without it. A value “on a cluster” is a hybrid's on the slab, corrected to the named method on a cluster that is cut from it, and so isn't independent of that hybrid's."}, {"for": ["iPr-amd"], "about": "Plane-wave PAW DFT on slabs in the DFT code, with no zero-point terms. A learned potential proposed the structures, r²SCAN+rVV10 converged them, and any other method is a single point on those. This sort of step hasn't been checked against measurements. Where 17 of our saddles' energies from the gas were set against experiments, mostly for small molecules on silicon and metals, r²SCAN+rVV10 was off by 0.38 eV on average (70% of their mean size), and too low in 16. On the same structures the error was 0.30 eV (55%) in rev-vdW-DF2, 0.28 eV (51%) in RPBE. RPBE has no dispersion term, so can put a state that dispersion binds, as it does a large adsorbed molecule, far too high. The methods' agreement is therefore also counted without it."}], "members": [{"member": "Cp", "note": "Its own record lists a doubt.", "r²SCAN+rVV10": 0.78, "HSE06-D3(BJ)": 1.2, "rev-vdW-DF2": 0.72, "RPBE": 1.38}, {"member": "acac", "note": "Its own record lists a doubt.", "r²SCAN+rVV10": 1.42, "HSE06-D3(BJ)": 1.56, "rev-vdW-DF2": 1.14, "RPBE": 1.88}, {"member": "iPr-amd", "note": "Its own record lists a doubt.", "r²SCAN+rVV10": 0.88, "HSE06-D3(BJ)": 1.26, "rev-vdW-DF2": 1.3, "RPBE": 2.7}], "agreement": {"margin": 0.03, "all methods but RPBE": {"on_each_member's_sign": {"agree": 3, "disagree": 0}, "on_each_pair's_order": {"agree": 2, "disagree": 1}}, "all methods": {"on_each_member's_sign": {"agree": 3, "disagree": 0}, "on_each_pair's_order": {"agree": 2, "disagree": 1}}, "HSE06-D3(BJ) against r²SCAN+rVV10": {"on_each_member's_sign": {"agree": 3, "disagree": 0}, "on_each_pair's_order": {"agree": 3, "disagree": 0}, "mean_difference": 0.313, "mean_absolute_difference_as_percent_of_the_mean_size": 30.5, "mean_absolute_difference_in_changes_between_members_as_percent_of_their_mean_size": 43.7}, "rev-vdW-DF2 against r²SCAN+rVV10": {"on_each_member's_sign": {"agree": 3, "disagree": 0}, "on_each_pair's_order": {"agree": 2, "disagree": 1}, "mean_difference": 0.0267, "mean_absolute_difference_as_percent_of_the_mean_size": 24.7, "mean_absolute_difference_in_changes_between_members_as_percent_of_their_mean_size": 109.4}, "RPBE against r²SCAN+rVV10": {"on_each_member's_sign": {"agree": 3, "disagree": 0}, "on_each_pair's_order": {"agree": 2, "disagree": 1}, "mean_difference": 0.96, "mean_absolute_difference_as_percent_of_the_mean_size": 93.5, "mean_absolute_difference_in_changes_between_members_as_percent_of_their_mean_size": 212.5}}}, {"quantity": "the saddle's energy from the gas, in eV", "methods_and_checks": [{"for": ["Cp", "acac"], "about": "Plane-wave PAW DFT on slabs in the DFT code, with no zero-point terms. A learned potential proposed the structures, r²SCAN+rVV10 converged them, and any other method is a single point on those. This sort of step hasn't been checked against measurements. Where 17 of our saddles' energies from the gas were set against experiments, mostly for small molecules on silicon and metals, r²SCAN+rVV10 was off by 0.38 eV on average (70% of their mean size), and too low in 16. On the same structures the error was 0.30 eV (55%) in rev-vdW-DF2, 0.28 eV (51%) in RPBE. RPBE has no dispersion term, so can put a state that dispersion binds, as it does a large adsorbed molecule, far too high. The methods' agreement is therefore also counted without it. A value “on a cluster” is a hybrid's on the slab, corrected to the named method on a cluster that is cut from it, and so isn't independent of that hybrid's."}, {"for": ["iPr-amd"], "about": "Plane-wave PAW DFT on slabs in the DFT code, with no zero-point terms. A learned potential proposed the structures, r²SCAN+rVV10 converged them, and any other method is a single point on those. This sort of step hasn't been checked against measurements. Where 17 of our saddles' energies from the gas were set against experiments, mostly for small molecules on silicon and metals, r²SCAN+rVV10 was off by 0.38 eV on average (70% of their mean size), and too low in 16. On the same structures the error was 0.30 eV (55%) in rev-vdW-DF2, 0.28 eV (51%) in RPBE. RPBE has no dispersion term, so can put a state that dispersion binds, as it does a large adsorbed molecule, far too high. The methods' agreement is therefore also counted without it."}], "members": [{"member": "Cp", "note": "Its own record lists a doubt.", "r²SCAN+rVV10": 0.29, "HSE06-D3(BJ)": 0.6, "rev-vdW-DF2": 0.24, "RPBE": 1.38}, {"member": "acac", "note": "Its own record lists a doubt.", "r²SCAN+rVV10": 0.46, "HSE06-D3(BJ)": 0.58, "rev-vdW-DF2": 0.38, "RPBE": 1.88, "ωB97M-V on a cluster": 0.82}, {"member": "iPr-amd", "note": "Its own record lists a doubt.", "r²SCAN+rVV10": -0.3, "HSE06-D3(BJ)": -0.32, "rev-vdW-DF2": -0.32, "RPBE": 2.7}], "agreement": {"margin": 0.03, "all methods but RPBE and ωB97M-V on a cluster": {"on_each_member's_sign": {"agree": 3, "disagree": 0}, "on_each_pair's_order": {"agree": 2, "disagree": 0, "too_close_to_tell": 1}}, "all methods": {"on_each_member's_sign": {"agree": 2, "disagree": 1}, "on_each_pair's_order": {"agree": 0, "disagree": 2, "too_close_to_tell": 1}}, "HSE06-D3(BJ) against r²SCAN+rVV10": {"on_each_member's_sign": {"agree": 3, "disagree": 0}, "on_each_pair's_order": {"agree": 2, "disagree": 0, "too_close_to_tell": 1}, "mean_difference": 0.137, "mean_absolute_difference_as_percent_of_the_mean_size": 42.9, "mean_absolute_difference_in_changes_between_members_as_percent_of_their_mean_size": 43.4}, "rev-vdW-DF2 against r²SCAN+rVV10": {"on_each_member's_sign": {"agree": 3, "disagree": 0}, "on_each_pair's_order": {"agree": 3, "disagree": 0}, "mean_difference": -0.05, "mean_absolute_difference_as_percent_of_the_mean_size": 14.3, "mean_absolute_difference_in_changes_between_members_as_percent_of_their_mean_size": 7.9}, "RPBE against r²SCAN+rVV10": {"on_each_member's_sign": {"agree": 2, "disagree": 1}, "on_each_pair's_order": {"agree": 1, "disagree": 2}, "mean_difference": 1.84, "mean_absolute_difference_as_percent_of_the_mean_size": 524.8, "mean_absolute_difference_in_changes_between_members_as_percent_of_their_mean_size": 251.3}}}, {"quantity": "the adsorption energy, in eV", "methods_and_checks": [{"for": ["Cp", "acac"], "about": "Plane-wave PAW DFT on slabs in the DFT code, with no zero-point terms. A learned potential proposed the structures, r²SCAN+rVV10 converged them, and any other method is a single point on those. This sort of step hasn't been checked against measurements. Where 17 of our saddles' energies from the gas were set against experiments, mostly for small molecules on silicon and metals, r²SCAN+rVV10 was off by 0.38 eV on average (70% of their mean size), and too low in 16. On the same structures the error was 0.30 eV (55%) in rev-vdW-DF2, 0.28 eV (51%) in RPBE. RPBE has no dispersion term, so can put a state that dispersion binds, as it does a large adsorbed molecule, far too high. The methods' agreement is therefore also counted without it. A value “on a cluster” is a hybrid's on the slab, corrected to the named method on a cluster that is cut from it, and so isn't independent of that hybrid's."}, {"for": ["iPr-amd"], "about": "Plane-wave PAW DFT on slabs in the DFT code, with no zero-point terms. A learned potential proposed the structures, r²SCAN+rVV10 converged them, and any other method is a single point on those. This sort of step hasn't been checked against measurements. Where 17 of our saddles' energies from the gas were set against experiments, mostly for small molecules on silicon and metals, r²SCAN+rVV10 was off by 0.38 eV on average (70% of their mean size), and too low in 16. On the same structures the error was 0.30 eV (55%) in rev-vdW-DF2, 0.28 eV (51%) in RPBE. RPBE has no dispersion term, so can put a state that dispersion binds, as it does a large adsorbed molecule, far too high. The methods' agreement is therefore also counted without it."}], "members": [{"member": "Cp", "note": "Its own record lists a doubt.", "r²SCAN+rVV10": -0.49, "HSE06-D3(BJ)": -0.6, "rev-vdW-DF2": -0.48, "RPBE": 0.36}, {"member": "acac", "note": "Its own record lists a doubt.", "r²SCAN+rVV10": -0.67, "HSE06-D3(BJ)": -0.84, "rev-vdW-DF2": -0.66, "RPBE": 0.45}, {"member": "iPr-amd", "note": "Its own record lists a doubt.", "r²SCAN+rVV10": -1.07, "HSE06-D3(BJ)": -1.06, "rev-vdW-DF2": -1.62, "RPBE": 0.77}], "agreement": {"margin": 0.03, "all methods but RPBE": {"on_each_member's_sign": {"agree": 3, "disagree": 0}, "on_each_pair's_order": {"agree": 3, "disagree": 0}}, "all methods": {"on_each_member's_sign": {"agree": 0, "disagree": 3}, "on_each_pair's_order": {"agree": 0, "disagree": 3}}, "HSE06-D3(BJ) against r²SCAN+rVV10": {"on_each_member's_sign": {"agree": 3, "disagree": 0}, "on_each_pair's_order": {"agree": 3, "disagree": 0}, "mean_difference": -0.09, "mean_absolute_difference_as_percent_of_the_mean_size": 13.0, "mean_absolute_difference_in_changes_between_members_as_percent_of_their_mean_size": 31.0}, "rev-vdW-DF2 against r²SCAN+rVV10": {"on_each_member's_sign": {"agree": 3, "disagree": 0}, "on_each_pair's_order": {"agree": 3, "disagree": 0}, "mean_difference": -0.177, "mean_absolute_difference_as_percent_of_the_mean_size": 25.6, "mean_absolute_difference_in_changes_between_members_as_percent_of_their_mean_size": 96.6}, "RPBE against r²SCAN+rVV10": {"on_each_member's_sign": {"agree": 0, "disagree": 3}, "on_each_pair's_order": {"agree": 0, "disagree": 3}, "mean_difference": 1.27, "mean_absolute_difference_as_percent_of_the_mean_size": 170.9, "mean_absolute_difference_in_changes_between_members_as_percent_of_their_mean_size": 170.7}}}, {"quantity": "the reaction energy, in eV", "methods_and_checks": [{"for": ["Cp", "acac"], "about": "Plane-wave PAW DFT on slabs in the DFT code, with no zero-point terms. A learned potential proposed the structures, r²SCAN+rVV10 converged them, and any other method is a single point on those. This sort of step hasn't been checked against measurements. Where 17 of our saddles' energies from the gas were set against experiments, mostly for small molecules on silicon and metals, r²SCAN+rVV10 was off by 0.38 eV on average (70% of their mean size), and too low in 16. On the same structures the error was 0.30 eV (55%) in rev-vdW-DF2, 0.28 eV (51%) in RPBE. RPBE has no dispersion term, so can put a state that dispersion binds, as it does a large adsorbed molecule, far too high. The methods' agreement is therefore also counted without it. A value “on a cluster” is a hybrid's on the slab, corrected to the named method on a cluster that is cut from it, and so isn't independent of that hybrid's."}, {"for": ["iPr-amd"], "about": "Plane-wave PAW DFT on slabs in the DFT code, with no zero-point terms. A learned potential proposed the structures, r²SCAN+rVV10 converged them, and any other method is a single point on those. This sort of step hasn't been checked against measurements. Where 17 of our saddles' energies from the gas were set against experiments, mostly for small molecules on silicon and metals, r²SCAN+rVV10 was off by 0.38 eV on average (70% of their mean size), and too low in 16. On the same structures the error was 0.30 eV (55%) in rev-vdW-DF2, 0.28 eV (51%) in RPBE. RPBE has no dispersion term, so can put a state that dispersion binds, as it does a large adsorbed molecule, far too high. The methods' agreement is therefore also counted without it."}], "members": [{"member": "Cp", "note": "Its own record lists a doubt.", "r²SCAN+rVV10": -0.03, "HSE06-D3(BJ)": 0.3, "rev-vdW-DF2": -0.45, "RPBE": 0.21}, {"member": "acac", "note": "Its own record lists a doubt.", "r²SCAN+rVV10": 0.75, "HSE06-D3(BJ)": 0.73, "rev-vdW-DF2": 0.47, "RPBE": 1.01}, {"member": "iPr-amd", "note": "Its own record lists a doubt.", "r²SCAN+rVV10": -0.54, "HSE06-D3(BJ)": -0.25, "rev-vdW-DF2": -1.21, "RPBE": -0.47}], "agreement": {"margin": 0.03, "all methods but RPBE": {"on_each_member's_sign": {"agree": 2, "disagree": 1}, "on_each_pair's_order": {"agree": 3, "disagree": 0}}, "all methods": {"on_each_member's_sign": {"agree": 2, "disagree": 1}, "on_each_pair's_order": {"agree": 3, "disagree": 0}}, "HSE06-D3(BJ) against r²SCAN+rVV10": {"on_each_member's_sign": {"agree": 2, "disagree": 0, "too_close_to_tell": 1}, "on_each_pair's_order": {"agree": 3, "disagree": 0}, "mean_difference": 0.2, "mean_absolute_difference_as_percent_of_the_mean_size": 48.5, "mean_absolute_difference_in_changes_between_members_as_percent_of_their_mean_size": 27.1}, "rev-vdW-DF2 against r²SCAN+rVV10": {"on_each_member's_sign": {"agree": 2, "disagree": 0, "too_close_to_tell": 1}, "on_each_pair's_order": {"agree": 3, "disagree": 0}, "mean_difference": -0.457, "mean_absolute_difference_as_percent_of_the_mean_size": 103.8, "mean_absolute_difference_in_changes_between_members_as_percent_of_their_mean_size": 30.2}, "RPBE against r²SCAN+rVV10": {"on_each_member's_sign": {"agree": 2, "disagree": 0, "too_close_to_tell": 1}, "on_each_pair's_order": {"agree": 3, "disagree": 0}, "mean_difference": 0.19, "mean_absolute_difference_as_percent_of_the_mean_size": 43.2, "mean_absolute_difference_in_changes_between_members_as_percent_of_their_mean_size": 14.7}}}]}